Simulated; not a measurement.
{"formula": "C11H16O5", "space_group": "P-1", "property": "relaxed structure and formation energy", "method": {"name": "r²SCAN+rVV10", "program": "dft", "known_error": "On molecular and organic crystals with hydrogen in our tests, none with a Hubbard U, it put 14 formation energies 0.1 eV per atom below their measured enthalpies, and made volumes 5% too small, on average. Its competing phases and elements may have used any of our builds. Put on one zero, their energies agreed within 0.13 meV per atom in nine of ten, but about one magnetic run in fifty ended in another state."}, "notes": ["The hull is built from a list of measured and predicted phases of these elements, in the same method. Most of those were relaxed by a learned potential and then loosely by DFT, which in a few left the potential's cell as it was.", "The formation energy leaves out zero-point energy, which matters with so much hydrogen.", "The cohesive energy is relative to free atoms, and not to free molecules.", "An organic compound can lie far above the hull and still keep, since its bonds change only over high barriers.", "The groups are judged by their atoms' distances, and leave out bonds to metals.", "A label such as C1 counts that element's sites, in the structure's order.", "The formation energy is relative to graphite, H₂ molecules and O₂ molecules.", "Our list of phases has no other structure of this formula, so none was compared.", "In a crystal of molecules, the gap in r²SCAN+rVV10 was typically 35 to 45% narrower than by G₀W₀ in our tests."], "structure": {"cell": {"a": 6.774, "b": 8.932, "c": 9.501, "alpha": 98.08, "beta": 104.15, "gamma": 104.46}, "sites": [["C", "2i", 0.0064, 0.2876, 0.1532], ["C", "2i", 0.0569, 0.697, 0.0085], ["C", "2i", 0.1034, 0.2623, 0.9174], ["C", "2i", 0.111, 0.8125, 0.6363], ["C", "2i", 0.1547, 0.3565, 0.8032], ["C", "2i", 0.1805, 0.7993, 0.7976], ["C", "2i", 0.19, 0.2145, 0.1653], ["C", "2i", 0.2871, 0.9022, 0.5831], ["C", "2i", 0.2925, 0.2695, 0.0476], ["C", "2i", 0.2921, 0.2873, 0.7244], ["C", "2i", 0.3798, 0.3834, 0.6253], ["H", "2i", 0.0162, 0.1308, 0.3848], ["H", "2i", 0.0071, 0.3546, 0.7233], ["H", "2i", 0.0252, 0.1372, 0.8599], ["H", "2i", 0.0449, 0.6943, 0.563], ["H", "2i", 0.0705, 0.4107, 0.2173], ["H", "2i", 0.1264, 0.0851, 0.1374], ["H", "2i", 0.2004, 0.1695, 0.6557], ["H", "2i", 0.2388, 0.4795, 0.8599], ["H", "2i", 0.255, 0.9181, 0.8692], ["H", "2i", 0.3017, 0.7376, 0.8119], ["H", "2i", 0.3031, 0.2464, 0.2758], ["H", "2i", 0.345, 0.9754, 0.4114], ["H", "2i", 0.3912, 0.1981, 0.018], ["H", "2i", 0.394, 0.3925, 0.0878], ["H", "2i", 0.4294, 0.2709, 0.8024], ["H", "2i", 0.4333, 0.6037, 0.4987], ["O", "2i", 0.2117, 0.6598, 0.0685], ["O", "2i", 0.2202, 0.9256, 0.4479], ["O", "2i", 0.3342, 0.5045, 0.6005], ["O", "2i", 0.4747, 0.9487, 0.6582], ["O", "2i", 0.5097, 0.3266, 0.5669]], "relaxed_in": "r²SCAN+rVV10", "before_relaxation": {"source": "a measured one from the Crystallography Open Database", "space_group": "P-1", "cell": {"a": 6.764, "b": 9.386, "c": 9.855, "alpha": 95.51, "beta": 101.91, "gamma": 104.56}, "sites": [["C", "2i", 0.0122, 0.2837, 0.1506], ["C", "2i", 0.05, 0.7002, 0.0036], ["C", "2i", 0.1072, 0.2591, 0.9209], ["C", "2i", 0.1083, 0.8089, 0.639], ["C", "2i", 0.1618, 0.3517, 0.8093], ["C", "2i", 0.1728, 0.7956, 0.7933], ["C", "2i", 0.19, 0.2096, 0.1585], ["C", "2i", 0.2816, 0.8963, 0.5827], ["C", "2i", 0.2912, 0.2589, 0.0396], ["C", "2i", 0.3024, 0.2925, 0.7312], ["C", "2i", 0.3831, 0.3854, 0.6306], ["H", "2i", 0.0054, 0.1444, 0.3741], ["H", "2i", 0.0334, 0.351, 0.7433], ["H", "2i", 0.0445, 0.1558, 0.8739], ["H", "2i", 0.0547, 0.7095, 0.5848], ["H", "2i", 0.0717, 0.3841, 0.205], ["H", "2i", 0.1353, 0.1019, 0.1449], ["H", "2i", 0.2245, 0.1939, 0.6805], ["H", "2i", 0.2327, 0.454, 0.853], ["H", "2i", 0.2362, 0.8946, 0.8474], ["H", "2i", 0.2781, 0.7412, 0.8059], ["H", "2i", 0.291, 0.2425, 0.2485], ["H", "2i", 0.3221, 0.9578, 0.4247], ["H", "2i", 0.3657, 0.1899, 0.0111], ["H", "2i", 0.3891, 0.3577, 0.0683], ["H", "2i", 0.4215, 0.2819, 0.7995], ["H", "2i", 0.4594, 0.6147, 0.49], ["O", "2i", 0.2007, 0.6607, 0.057], ["O", "2i", 0.2197, 0.9165, 0.4528], ["O", "2i", 0.3445, 0.5024, 0.61], ["O", "2i", 0.4627, 0.9437, 0.6504], ["O", "2i", 0.4983, 0.3289, 0.5629]]}}, "values": {"formation_energy_eV_per_atom": -0.438, "energy_above_hull_meV_per_atom": 122, "cohesive_energy_eV_per_atom": 4.7, "band_gap_eV": 3.78, "gap_is_direct": false, "least_direct_gap_eV": 3.8, "density_g_per_cm3": 1.44, "volume_Å3_per_atom": 8.24, "magnetic_order": "none", "covalent_groups_of_non_metals_per_formula_unit": {"C11H16O5": 1}, "dimensions_of_bonding": 0, "is_polar": false, "nearest_neighbours_Å": {"H–O": 1.02, "C–H": 1.09, "C–O": 1.21}, "neighbours": {"C1 and C3": "1 H at 1.10 Å and 3 C at 1.52 to 1.53 Å", "C2": "1 O at 1.21 Å and 2 C at 1.52 and 1.53 Å", "C4, C5, C6, C7, C9 and C10": "2 H at 1.09 to 1.10 Å (106 to 108° apart) and 2 C at 1.49 to 1.53 Å (C–C–C 104 to 115°)", "C8 and C11": "2 O at 1.23 to 1.32 Å (123 to 124° apart) and 1 C at 1.49 to 1.50 Å", "H1, H2, H3, H4, H5, H6, H7, H8, H9, H10, H11, H13, H14 and H15": "1 C at 1.09 to 1.10 Å", "H12 and H16": "1 O at 1.02 Å, facing 1 O at 1.56 to 1.58 Å (O–H···O 175 to 176°)", "O1, O3 and O4": "1 C at 1.21 to 1.23 Å", "O2 and O5": "1 H at 1.02 Å and 1 C at 1.31 to 1.32 Å"}, "lowest_mixture_of_other_formulas": [{"formula": "H2O", "space_group": "R-3", "share_of_atoms": 0.469, "formation_energy_eV_per_atom": -1.067, "structure_is_from": "the Materials Project"}, {"formula": "C", "share_of_atoms": 0.297}, {"formula": "CH4", "space_group": "I-43m", "share_of_atoms": 0.234, "formation_energy_eV_per_atom": -0.258, "structure_is_from": "the Materials Project"}], "energy_above_that_mixture_meV_per_atom": 122}, "measured": ["Measured at 294 K: a = 6.764 Å, b = 9.386 Å, c = 9.855 Å, α = 95.51°, β = 101.91° and γ = 104.56° (Acta Crystallographica E, 2007; COD 2215531). The relaxed volume is 9.9% smaller. In the measured cell, the relaxed fractional coordinates put every atom but H within 0.13 Å of its measured place, and every H within 0.36 Å. A measured place of H is often rough, above all where it was found with X-rays, which hardly see H and put it too near the atom that it is bonded to."], "notes_on_the_results": {"notes": ["DFT reaches this structure both by itself and after a learned potential has taken the relaxation's first steps. No distortion of lower symmetry was looked for, except any that an order of spins or orbitals brings, so the crystal may be unstable against one.", "Its volume ends 10% smaller than in the measured structure from which it began. The calculation leaves out thermal and zero-point expansion.", "The strongest bonds, judged by their lengths, form separate C₁₁H₁₆O₅ groups, and the shortest contact between those is H–O at 1.56 Å. Between atoms other than H it is O–O at 2.57 Å.", "No moments survive from a start with parallel spins.", "The band gap is indirect, from the zone-boundary point k = (0.5, 0, 0) to the zone-boundary point k = (0.5, 0, −0.5). The least direct gap lies at the zone-boundary point k = (0.5, 0, −0.5). Here k is in the reciprocal axes of the conventional cell."]}, "run_times": {"relaxation_and_ground_state": ["The learned potential PET-MAD, first guess at the structure, which DFT may not use (64 atoms): 43 s on 4 vCPUs (AMD EPYC).", "r²SCAN+rVV10 single point, 2 runs (64 atoms, 20 k-points, spin-polarised): 8 s each on 16 vCPUs (AMD EPYC).", "r²SCAN+rVV10 relaxation, 5 runs (64 atoms): from 16 s (12 k-points, 2 steps) to 36 s (90 k-points, 2 steps) on 16 vCPUs (Intel Xeon), summing to 2.2 min.", "r²SCAN+rVV10 single point with band energies, 3 runs (64 atoms, 24 k-points): from 11 s (bands at 15 k-points) to 24 s (bands at 78 k-points) on 16 vCPUs (AMD EPYC), summing to 51 s.", "Together these used 55 vCPU-minutes."]}}